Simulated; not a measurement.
{"formula": "Zr5AsP4", "space_group": "Immm", "property": "electric field gradients and quadrupole couplings", "method": {"name": "r²SCAN", "program": "dft", "known_error": "In our tests on 74 crystals, 83 quadrupole couplings of various elements lay typically 10% from the measured ones, and within 25% four times in five, though small ones can be far off."}, "notes": ["The gradients are for atoms at rest. Vzz is the tensor's principal value of largest size. A coupling is the size of eQVzz/h, for the isotope's tabulated quadrupole moment Q (Stone, IAEA, INDC(NDS)-0833, 2021). A site's number counts its element's sites in the structure's order."], "values": {"sites": {"Zr1": {"Vzz_1e21_V_per_m2": -0.61, "asymmetry": 0.14, "isotope": "91Zr", "quadrupole_coupling_size_MHz": 2.59, "highest_NQR_line_MHz": 0.773}, "Zr2": {"Vzz_1e21_V_per_m2": 0.84, "asymmetry": 0.01, "isotope": "91Zr", "quadrupole_coupling_size_MHz": 3.58, "highest_NQR_line_MHz": 1.07}, "Zr3": {"Vzz_1e21_V_per_m2": -0.14, "asymmetry": 0.53, "isotope": "91Zr", "quadrupole_coupling_size_MHz": 0.589, "highest_NQR_line_MHz": 0.168}, "As": {"Vzz_1e21_V_per_m2": -2.81, "asymmetry": 0.19, "Vzz_axis": "along b (towards a neighbouring Zr)", "isotope": "75As", "quadrupole_coupling_size_MHz": 21.1, "highest_NQR_line_MHz": 10.6}, "P1": {"Vzz_1e21_V_per_m2": 0.09, "asymmetry": 0.28}, "P2": {"Vzz_1e21_V_per_m2": 0.56, "asymmetry": 0.28}}}, "structure": {"cell": {"a": 3.761, "b": 5.329, "c": 18.839}, "sites": [["Zr", "2a", 0, 0, 0], ["Zr", "4i", 0, 0, 0.1999], ["Zr", "4i", 0, 0, 0.3942], ["As", "2d", 0.5, 0, 0.5], ["P", "4j", 0.5, 0, 0.0999], ["P", "4j", 0.5, 0, 0.2982]], "relaxed_in": "r²SCAN", "starting_structure": "a calculated one from the Alexandria database"}, "ground_state": {"method": "r²SCAN", "program": "dft", "energy_above_hull_meV_per_atom": 72, "magnetic_order": "none"}, "notes_on_the_results": {"notes": ["By Löwdin's projections, As's p orbital along the axis of Vzz holds 1.32 electrons, and the two across it 1.31 each on average. These counts move charge from anions to cations, so they compare only between sites with like neighbours, and to about 0.03 electron. In our tests an imbalance of under 0.2 electron followed the gradient poorly.", "At Zr1, Zr2, Zr3, P1 and P2, a coarser mesh of k-points may change the gradient by up to a quarter, or by 0.04 × 10²¹ V/m² where it is small."]}, "run_times": {"this_property": ["r²SCAN single point with electric field gradients, 2 runs (10 atoms): 18 s (960 k-points) and 37 s (2,592 k-points) on 16 vCPUs (Intel Xeon).", "r²SCAN single point (10 atoms, 480 k-points): 45 s on 4 vCPUs (Intel Xeon).", "Together these used 18 vCPU-minutes."]}}